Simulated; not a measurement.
{"fragment": "SiI2N(CH3)2", "formula": "SiC2H6NI2", "face": "HfSi(210)", "about": "Part of a network of reactions for the thermal atomic layer deposition of HfSi on itself. The slab was cut from the crystal at rev-vdW-DF2's lattice (a = 6.878, b = 3.778, c = 5.234 Å), and is 6.0 Å thick, with its lowest 42% of atoms held and Si outermost. In rev-vdW-DF2 it had the lowest surface energy of 39 endings of 9 low-index faces that aren't polar, each in its smallest cell, at chemical potentials midway between those of the film's equilibria with its two neighbouring solids. In rev-vdW-DF2's tests of this slab with Cl, CO and an adatom, a finer k-mesh than the energies' moved an energy of adsorption by up to 0.004 eV (0.2%), a wider cell (where the site was the same) by 0.009 eV (0.5%), and more held layers by 0.07 eV (4.1%), where the percentages are of those energies' mean size.", "method": "Plane-wave PAW DFT. rev-vdW-DF2 made the structures and vibrations, from starts that learned potentials proposed, and r²SCAN+rVV10, optB88-vdW and RPBE are single points on those structures. optB88-vdW is close kin to rev-vdW-DF2, so their agreement shows little, and RPBE has no dispersion, so it binds large fragments too weakly. A star marks what is adsorbed. Each fragment is alone in its cell on a clean face, where a film that grows is crowded and rough. Energies are electronic, with no zero-point energy unless they say so. The slab is Hf24Si24, with its lowest 20 atoms held, in a cell of 1.07 nm² by 25 Å, with a dipole correction. Its k-mesh is 2×2 shifted for structures and 3×3 for energies, which are extrapolated from a Gaussian smearing of 0.2 eV. Each energy had a search for lower electronic states. rev-vdW-DF2's also tested for a magnet, and the other methods have spin only where it found one. Free molecules and solids were relaxed in rev-vdW-DF2 too, in cells and meshes of their own, and each method has one cutoff for them and the slab. Atoms count as bonded within 1.22 times the sum of their covalent radii plus 0.1 Å, and hollows of different stacking aren't told apart. Wavenumbers are with the slab held still, so by the reduced mass the stretch of a bond to one of its atoms is too low, by up to about half where that atom is much the lighter.", "search": "The learned potential PET-MAD relaxed 112 starts, which were made by docking it at random sites. It then tried 96 changes to the lowest. Another learned potential relaxed 144 more starts. DFT relaxed 5 of the proposed structures.", "known_errors": ["Against 9 binding energies of H, O and small molecules on Ru, Rh and Ir, derived from measurements, the mean absolute error was 0.33 eV (29% of the mean size) in rev-vdW-DF2, 0.49 (43%) in r²SCAN+rVV10, 0.33 (29%) in optB88-vdW and 0.29 (25%) in RPBE. In rev-vdW-DF2, all of them were too strong. RPBE's error is mostly that of NH₃ and two alkanes, which it binds too weakly or not at all. In rev-vdW-DF2, 7 differences between them of over 0.2 eV (0.61 on average) were 25% off, and 100% had the right sign. So rev-vdW-DF2 missed our pass mark (0.2 eV and 25%, with differences under 50% off and 85% right in sign). Trends between faces are barely tested. No measured case had a halogen, a precursor or a large ligand, or was on Mo or a compound.", "A random 75 early fragments were searched again, about three times as hard and from another seed. In rev-vdW-DF2 that found a state over 0.1 eV lower (3% of a mean formation energy) in 6 of them, by at most 0.8 eV. The larger ones among them had had about 50 to 65 starts on PET-MAD, where later ones have 112."], "first_starts_that_became_something_else_on_PET-MAD": {"SiIN(CH3)2* + I*": 55, "SiN(CH3)2* + 2 I*": 36}, "formation_energy_eV": {"reaction": "2 CH4(g) + NH3(g) + SiH4(g) + 2 HI(g) → SiI2N(CH3)2* + 5.5 H2(g)", "rev-vdW-DF2": -2.47, "r²SCAN+rVV10": -2.26, "optB88-vdW": -2.61, "RPBE": -0.33, "range": "2.28 eV, 119% of their mean size (0.35 eV without RPBE)", "signs": "agree"}, "in_rev-vdW-DF2": {"bonded": "Si to 1 Hf; I to 1 Hf (×2)", "bonds_to_the_slab_Å": {"Si10–Hf(s)": [2.64], "I11–Hf(s)": [2.93], "I12–Hf(s)": [2.95]}, "own_bonds_Å": {"C1–N5": 1.46, "N5–C6": 1.46, "N5–Si10": 1.72, "Si10–I11": 2.91, "Si10–I12": 2.76}, "bader_charge_e": -0.7, "bader_charges_e": {"C1": 0.34, "N5": -1.45, "C6": 0.35, "Si10": 1.01, "I11": -0.49, "I12": -0.47}, "work_function_eV": {"clean": 4.4, "with_it": 4.17}, "d_band_centre_of_the_bonded_atoms_when_clean_eV": 1.4, "largest_move_of_a_slab_atom_Å": 0.17, "wavenumbers_cm-1": "31 33 41 58 69 78 91 94 100 127 131 177 200 217 288 336 382 653 963 1038 1071 1118 1147 1254 1365 1410 1414 1430 1437 1458 2853 2896 2911 2938 2945 3031", "poses_and_their_eV_above_it_on_the_structures_mesh": [["Si to 1 Hf; I to 1 Hf (×2)", 0.0], ["N to 1 Hf; Si to 1 Hf and 1 Si; I to 1 Hf (×2)", 0.47], ["N to 1 Hf; Si to 1 Hf and 1 Si; I to 1 Hf", 0.78]], "structure_Å": "C1 0.00 0.00 2.91; H2 0.15 0.29 1.86; H3 0.19 0.91 3.51; H4 0.74 -0.77 3.20; N5 -1.37 -0.46 3.11; C6 -1.70 -0.67 4.51; H7 -1.04 -1.43 4.96; H8 -2.73 -1.00 4.62; H9 -1.57 0.27 5.08; Si10 -2.33 -0.96 1.77; I11 -2.87 -3.69 2.62; I12 -4.84 -0.17 2.58; Hf(s) -2.07 -0.85 -0.85; Hf(s) -2.70 -4.13 -0.27; Hf(s) -5.08 0.50 -0.28"}, "doubts": ["Some of these results are doubtful; see the notes after them."], "notes_on_the_results": {"doubts": ["In DFT 2 of its 5 starts didn't stay whole, and the lowest of those became SiIN(CH3)2* + I*, so this minimum may be a high and short-lived one, whose energy is no guide to how strongly the face binds it."]}, "run_times": ["a search for a fragment's poses with the learned potential PET-MAD (60 atoms): 429 s on 16 vCPUs (AMD EPYC).", "relaxations with a learned potential, and not DFT (60 atoms): 36 s on one shared H100.", "rev-vdW-DF2 relaxation of a slab, 6 runs (48 to 60 atoms): 69 to 256 s each on 16 vCPUs (AMD EPYC, Intel Xeon).", "rev-vdW-DF2 single point on a slab, with a search for lower electronic states, 3 runs (48 to 60 atoms): 46 to 291 s each on 16 vCPUs (AMD EPYC).", "r²SCAN+rVV10 single point on a slab, with a search for lower electronic states, 2 runs (48 to 60 atoms): 94 to 257 s each on 16 vCPUs (AMD EPYC, Intel Xeon).", "optB88-vdW single point on a slab, with a search for lower electronic states, 2 runs (48 to 60 atoms): 46 to 55 s each on 16 vCPUs (AMD EPYC, Intel Xeon).", "RPBE single point on a slab, with a search for lower electronic states, 2 runs (48 to 60 atoms): 33 to 40 s each on 16 vCPUs (AMD EPYC).", "rev-vdW-DF2 force constants of an adsorbate by finite differences in the DFT code, 2 runs (60 atoms): 614 to 2,120 s each on 16 vCPUs (Intel Xeon)."]}